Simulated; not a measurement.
{"formula": "YTaFe4", "space_group": "F-43m", "property": "optical response and colour of a metal", "method": {"name": "r²SCAN", "program": "dft", "known_error": "In our tests on 21 metals, its reflectance near 633 nm missed the measured one by 4 percentage points in the median, but by 19 to 28 in copper, TiN and AuAl₂, and in an earlier test by 38 in VN."}, "notes": ["The spectrum is that of independent particles, without local fields or spin–orbit coupling. The free electrons' damping isn't calculated, but taken as 0.1 eV. The transitions between bands are smeared by 0.1 eV, and their lifetimes, which would smooth peaks and dips, are left out.", "A reflectance is a flat surface's at normal incidence, and the colour is that of its mirror reflection in daylight. They and ε are means over polarisations. The film is free-standing and has that mean ε, and the sunlight is AM1.5G. The sphere is far smaller than the wavelength, and a value for a range is a mean over photon energy. The dip is the lowest clear local minimum from 390 to 750 nm, and its place is only rough.", "These are the figures of the magnetic order that is given, and can change much with that order. The plasma energy and colour can be far off if the moments are false.", "The lowest plasmon is taken as the first energy at which ε₁ rises through zero with an ε₂ under 2, or under 5 if that zero is sharp. The strongest peak of energy loss can lie far higher. Over 8 eV ε₁ often grazes zero, so the plasmon can be many eV wide, and another zero could have counted. Its energy hasn't been tested against measurement.", "The remaining notes are on the crystal's structure and ground state.", "r²SCAN puts the magnetic metals Cr, Fe and Co too low in energy beside many of their compounds, so one that has been made can seem unstable, most of all where that element is among its competing phases.", "The magnetic orders were compared without spin–orbit coupling, which is strong on Ta, and can change which is lowest.", "r²SCAN can give a metal moments that are too large, or that the real one lacks, and can choose the wrong order."], "structure": {"cell": {"a": 7.11}, "sites": [["Y", "4a", 0, 0, 0], ["Ta", "4c", 0.25, 0.25, 0.25], ["Fe", "16e", 0.6246, 0.6246, 0.6246]], "relaxed_in": "r²SCAN", "starting_structure": "a calculated one from the Alexandria database"}, "values": {"unscreened_plasma_energy_of_free_electrons_eV": 3.58, "lowest_plasmon_eV": 17.31, "interband_onset_eV": null, "reflectance_percent": {"450 nm": 56, "550 nm": 58, "633 nm": 60, "650 nm": 60}, "permittivity_at_633_nm": {"ε1": -0.56, "ε2": 30}, "dip_in_reflectance": {"wavelength_nm": 420, "reflectance_percent": 54}, "interband_ε2": {"0.5 eV": 28, "0.75 eV": 31, "1 eV": 42, "1.25 eV": 31, "1.5 eV": 40, "2 eV": 29, "3 eV": 19, "5 eV": 5.9}, "plasmonic_quality_−ε1/ε2_at_633_nm": 0.02, "colour_CIELAB": {"L*": 81, "a*": 2, "b*": 2, "C*": 3}, "sunlight_absorbed_by_an_opaque_piece_percent": 41, "daylight_through_a_10_nm_film_percent": 18, "absorption_of_a_small_sphere_in_water_um2_per_um3": {"400 to 700 nm": 12, "700 to 1350 nm": 3.3}, "mean_interband_ε2_from_800_to_2500_nm": 34}, "ground_state": {"method": "r²SCAN", "program": "dft", "energy_above_hull_meV_per_atom": 100, "magnetic_order": "ferrimagnetic"}, "notes_on_the_results": {"notes": ["The mean ε₁ first rises through zero at 0.53 eV, but with an ε₂ of 37 that is too damped to count as a plasmon. The lowest zero that is sharp, or has little loss, is the plasmon at 17.31 eV.", "Up to 8 eV, the mean ε₂ of the transitions between bands has local peaks of 42 at 1.0 eV, 42 at 1.6 eV and 6.7 at 6.3 eV. It is already over 1 at 0.3 eV, the lowest energy that is looked at, so no onset is given. A clear window, in which it stays under 1 just above the plasmon, is looked for only where the plasmon lies under 5 eV.", "The absorption of a small sphere of it in water has no strong, clear peak between 0.5 and 5 eV, but rises to 88 μm² per μm³ by 5 eV. The sphere's plasmon needs ε₁ near −3.5 and a small ε₂."]}, "run_times": {"this_property": ["r²SCAN single point with independent-particle optics (6 atoms, 1,024 k-points, 108 bands, k·p interpolation between the k-points, spin-polarised): 97 s on 4 vCPUs (AMD EPYC)."]}}